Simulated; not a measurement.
{"formula": "Y5Zr4", "space_group": "I4/mmm", "property": "Bader charges", "method": {"name": "r²SCAN, with Bader's analysis of the density", "program": "our DFT code", "known_error": "In our tests on over 100 crystals, our DFT code's and VASP's mean charges of an element differed by 0.01 e in the median, and by about 0.3 e at most, in perchlorates, where our DFT code's match a calculation with all the electrons."}, "notes": ["Sites are numbered by element in the order of the structure's list, and are given only where an element's atoms differ by 0.05 e or more.", "A Bader charge is not an oxidation state: in a salt it's usually smaller, and in an alloy it also counts how the atoms share the space.", "Our own script averages the atoms' charges, and gives any maximum of the density on a bond between two like atoms of a non-metal or metalloid to those atoms."], "caution": "Some of these results are doubtful; see the notes after them.", "structure": {"cell": {"a": 10.384, "c": 4.72}, "sites": [["Y", "2a", 0, 0, 0], ["Y", "8h", 0.3292, 0.3292, 0], ["Zr", "8i", 0.3522, 0, 0]], "relaxed_in": "r²SCAN", "starting_structure": "a calculated one from the Alexandria database"}, "values": {"mean_charges_e": null}, "ground_state": {"method": "r²SCAN", "program": "our DFT code", "energy_above_hull_meV_per_atom": 147, "magnetic_order": "antiferromagnetic", "kind_of_order_is_decided_in_this_method": false}, "notes_on_the_results": {"notes": ["A run for this analysis departs from the ground state's: a moment differs by 0.20 μB. So one of the two isn't converged, or they are in different states. For that reason its figures, which follow, don't count as the crystal's values.", "Bader charges, in e, as each element's mean: Y +0.76 and Zr −0.81.", "The density has maxima away from the nuclei, whose 0.53 electrons per formula unit belong to no atom.", "Where an element's atoms differ, their charges by site are: Y1 +0.61 and Y2 +0.79.", "The atoms' regions have mean volumes, in Å³, of: Y 23.4 and Zr 33.4.", "The remaining notes are on the crystal's structure and ground state.", "The magnetic order is undecided, since the lowest states are too close to rank with confidence. DFT often gives a metal weak moments that the real one lacks, so this one's may not be real.", "In its magnetic order, a distortion strains the crystal by up to 0.5% and shifts atoms by up to 0.02 Å, which is averaged out in the structure that is given."]}, "run_times": {"this_property": ["Our DFT code, r²SCAN single point with Bader charges (36 atoms, 192 k-points, spin-polarised): 46 min on 32 vCPUs (AMD EPYC).", "Our DFT code, r²SCAN single point with Bader charges, with its SCF unconverged, 2 runs (36 atoms, 192 k-points, spin-polarised): 41 to 74 min each on 32 vCPUs (AMD EPYC).", "Our DFT code, r²SCAN single point with Bader charges, out of memory (36 atoms, 192 k-points, spin-polarised): 2 s on 32 vCPUs (AMD EPYC).", "Together these used 86 vCPU-hours."]}}